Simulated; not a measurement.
{"formula": "FePS3", "space_group": "C2/m", "property": "the phonon spectrum, its stability, and the vibrational entropy and zero-point energy", "method": {"name": "harmonic phonons, starting from the crystal as relaxed in r²SCAN+rVV10", "program": "dft", "settings": {"functional": "r2SCAN"}, "in_general": "Force constants come from frozen waves, after relaxing the crystal again if the functional is another, and the LO–TO splitting from Born charges. Anharmonicity is left out, so a structure that heat keeps stable can have imaginary modes. Soft modes depend strongly on the cell, and therefore on the functional. Nine in ten simple crystals' entropies lie within 6% of measured ones (76 tests; CRC Handbook; Robie and Hemingway, 1995). The DFT code gives the forces and Born charges. Our own scripts find the force constants and frequencies at the calculated wavevectors. phonopy interpolates between them, and the scripts sum over its modes."}, "caution": "Some of these results are doubtful; see the notes after them.", "values": {"has_no_imaginary_phonon_by_r²SCAN": null, "lowest_optical_phonon_at_Γ_(negative_if_imaginary)_by_r²SCAN_in_cm⁻¹": null, "highest_phonon_at_Γ_without_the_LO_shift_by_r²SCAN_in_cm⁻¹": null, "lowest_phonon_among_the_waves_that_double_the_cell_(negative_if_imaginary)_by_r²SCAN_in_cm⁻¹": null, "most_imaginary_phonon_(negative_or_0_if_there_is_none)_by_r²SCAN_in_cm⁻¹": null, "top_of_the_phonon_spectrum_by_r²SCAN_in_cm⁻¹": null, "mean_phonon_frequency_by_r²SCAN_in_cm⁻¹": null, "ratio_of_the_lowest_phonon_gap's_upper_edge_to_its_lower_(1_if_there_is_no_gap)_by_r²SCAN": null, "zero-point_energy_by_r²SCAN_in_meV_per_atom": null, "vibrational_entropy_at_298_K_by_r²SCAN_in_J/(K·mol_of_atoms)": null, "harmonic_heat_capacity_at_298_K_by_r²SCAN_in_J/(K·mol_of_atoms)": null}, "structure": {"cell": {"a": 5.864, "b": 10.304, "c": 6.692, "beta": 107.13}, "sites": [["Fe", "4g", 0, 0.1762, 0], ["P", "4i", 0.4473, 0, 0.8291], ["S", "4i", 0.2381, 0, 0.2394], ["S", "8j", 0.2467, 0.3336, 0.2481]], "relaxed_in": "r²SCAN+rVV10", "starting_structure": "a measured one from the Crystallography Open Database"}, "notes_on_the_results": {"notes": ["Harmonic phonons with r²SCAN+rVV10: not settled, since shifts of the atoms by about 0.003 Å are enough to put the electrons in another state.", "So the following numbers, which the forces give all the same, don't count as values. They may be far off, and show neither that the crystal is stable nor that it would distort. They were found by frozen waves at 6 distinct wavevectors, interpolated by phonopy from a superlattice that is at least 11 Å across. The lowest mode is 870i cm⁻¹ at q = (1, 0, 1/2) ≡ (0, 1, 1/2). Here q is in the reciprocal axes of the conventional cell. After ≡ comes the shortest equivalent wavevector.", "At Γ the optical modes are at 303i, 66, 99, 112, 152, 159, 160, 163, 185, 197, 220, 224, 225, 230, 241, 250, 254, 274, 282, 375, 436, 499, 551, 557, 562, 569 and 575 cm⁻¹. The whole spectrum's top is 735 cm⁻¹.", "On the zone's boundary, where a wave doubles the cell, the lowest mode at each point is 870i cm⁻¹ at q = (1, 0, 1/2) ≡ (0, 1, 1/2), 807i cm⁻¹ at q = (0, 0, 1/2), 318i cm⁻¹ at q = (1, 0, 0) ≡ (0, 1, 0), 80 cm⁻¹ at q = (1/2, 1/2, 0) and 82 cm⁻¹ at q = (1/2, 1/2, 1/2).", "With every imaginary mode, which is 10.1% of all, taken as a real one of the same size, the sums over the zone give a mean frequency of 284 cm⁻¹, a zero-point energy of 52.8 meV per atom, and at 298 K an entropy of 24.2 and a heat capacity of 20.8 J/(K·mol of atoms). The lowest gap in the spectrum runs from 513 to 550 cm⁻¹."]}, "run_times": {"this_calculation": ["r²SCAN+rVV10 single point, 28 runs (20 atoms, 144 k-points, spin-polarised): 2.3 to 46 min each on 16 vCPUs, summing to 11 h.", "r²SCAN+rVV10 single point, 49 runs (40 atoms, 72 k-points, spin-polarised): 10 to 36 min each on 32 vCPUs, summing to 17 h.", "r²SCAN+rVV10 single point, with its SCF unconverged, 97 runs (40 atoms, 72 k-points, spin-polarised): 16 min to 1.8 h each on 16 vCPUs, summing to 59 h.", "PBEsol+U single point, 6 runs (20 atoms, spin-polarised): from 18 s (12 k-points, light settings) to 66 s (24 k-points) on 4 vCPUs, summing to 3.5 min.", "PBEsol+U search for the lowest filling of the orbitals, 3 runs (20 atoms, 8 k-points, spin-polarised, light settings): 52 s to 2.3 min each on 4 vCPUs, summing to 4.0 min.", "PBEsol+U relaxation, 4 runs (20 atoms, spin-polarised): from 23 s (24 k-points, 2 steps) to 3.5 min (24 k-points, 15 steps) on 16 vCPUs, summing to 7.8 min.", "PBEsol+U single point with band energies, 3 runs (20 atoms, 96 k-points, spin-polarised): from 30 s (bands at 10 k-points) to 68 s (bands at 82 k-points) on 16 vCPUs (AMD EPYC), summing to 2.3 min.", "PBEsol+U DFPT permittivity and Born charges with their ground state (20 atoms, 40 k-points, 192-point k-mesh for the field's response in a reduced basis, spin-polarised): 5.4 min on 16 vCPUs (AMD EPYC).", "phonopy, phonon spectrum and thermal properties from given force constants (10 atoms): 2 s on 4 vCPUs (Intel Xeon).", "Together these used 1666 vCPU-hours."]}}